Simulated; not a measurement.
{"formula": "ZrVSn", "space_group": "I4/mmm", "property": "relaxed structure and formation energy", "method": {"name": "r²SCAN", "program": "dft", "known_error": "On magnetic metals in our tests, it missed measured formation enthalpies by 0.08 eV per atom and volumes by 2% on average. Its competing phases and elements may have used any of our builds. Put on one zero, their energies agreed within 0.13 meV per atom in nine of ten, but about one magnetic run in fifty ended in another state."}, "notes": ["A learned potential took the relaxation's first steps, and DFT finished it. No distortion of lower symmetry was looked for, except any that an order of spins or orbitals brings, so the crystal may be unstable against one.", "The values with spin–orbit coupling rest on a further run, with no atom moved and the spins started along c. All the others leave it out.", "The hull is built from a list of measured and predicted phases of these elements, in the same method. Most of those were relaxed by a learned potential and then loosely by DFT, which in a few left the potential's cell as it was.", "In our tests the cohesive energies of 22 transition metals missed by 0.4 eV per atom on average, and a compound carries its elements' errors in proportion.", "The states at the Fermi level are averaged over about 0.1 eV.", "The formation energy is relative to ω-Zr (lower in r²SCAN than its usual form), bcc V and grey Sn.", "r²SCAN puts grey tin, the reference for Sn, about 0.1 eV per atom too far below white tin, the metal (against the real difference in Mehl et al., arXiv:2010.07168). So a metal's formation energy can be about 0.1 eV too high for each Sn atom, as our fit to measured intermetallics also finds, with a wide scatter. That changes its energy above the hull only where elemental Sn is a competing phase.", "r²SCAN's large moments on V made several metals' volumes over 5% too large in our tests."], "caution": "Some of these results are doubtful; see the notes after them.", "structure": {"cell": {"a": 3.996, "c": 15.203}, "sites": [["Zr", "4e", 0, 0, 0.1749], ["V", "4c", 0, 0.5, 0], ["Sn", "4e", 0, 0, 0.3699]], "relaxed_in": "r²SCAN", "before_relaxation": {"source": "a calculated one from the Alexandria database", "space_group": "I4/mmm", "cell": {"a": 3.955, "c": 15.189}, "sites": [["Zr", "4e", 0, 0, 0.1745], ["V", "4c", 0, 0.5, 0], ["Sn", "4e", 0, 0, 0.3713]]}}, "values": {"formation_energy_eV_per_atom": -0.397, "energy_above_hull_meV_per_atom": 53, "cohesive_energy_eV_per_atom": 4.94, "band_gap_eV": 0.0, "states_at_fermi_level_per_eV_per_atom": 0.36, "unenhanced_sommerfeld_coefficient_mJ_per_K2_per_mol_of_atoms": 0.85, "density_g_per_cm3": 7.14, "volume_Å3_per_atom": 20.23, "magnetic_order": "antiferromagnetic", "kind_of_order_is_decided_in_this_method": true, "net_moment_μB_per_formula_unit": 0.0, "formation_energy_with_spin_orbit_eV_per_atom": -0.399, "band_gap_with_spin_orbit_eV": 0.0, "states_at_fermi_level_with_spin_orbit_per_eV_per_atom": 0.37, "dimensions_of_bonding": 3, "is_polar": false, "nearest_neighbours_Å": {"V–Sn": 2.81, "Zr–Sn": 2.91}, "neighbours": {"Zr": "5 Sn (4 at 2.91 and 1 at 2.96 Å), 4 V at 3.33 Å and 4 Zr at 3.63 Å", "V": "4 Sn at 2.81 Å, 4 V at 2.83 Å and 4 Zr at 3.33 Å [cuboctahedron]", "Sn": "4 V at 2.81 Å and 5 Zr (4 at 2.91 and 1 at 2.96 Å)"}, "shortest_distances_of_other_pairs_Å": {"Sn–Sn": 3.96}, "lowest_mixture_of_other_formulas": [{"formula": "ZrV2Sn", "space_group": "Fm-3m", "share_of_atoms": 0.5, "formation_energy_eV_per_atom": -0.37, "structure_is_from": "our own calculations"}, {"formula": "Zr5Sn4", "space_group": "P6_3/mcm", "share_of_atoms": 0.375, "formation_energy_eV_per_atom": -0.65, "structure_is_from": "the Materials Project"}, {"formula": "V2Sn", "space_group": "I4/mmm", "share_of_atoms": 0.125, "formation_energy_eV_per_atom": -0.17, "structure_is_from": "OQMD"}], "energy_above_that_mixture_meV_per_atom": 53}, "notes_on_the_results": {"notes": ["Another structure of this formula, one built by analogy with a form of ZrVSi, in space group P4/nmm, lies 11 meV per atom above the crystal.", "The relaxed crystal is itself among the listed phases, one built by analogy with a form of ZrVGe.", "Only some starts reach its moments, and DFT often gives such a metal moments that the real one lacks, so this one's may not be real."]}, "run_times": {"relaxation_and_ground_state": ["The learned potential PET-OMat, first guess at the structure, which DFT may not use (6 atoms): 9 s on 4 vCPUs (Intel Xeon).", "r²SCAN single point, 12 runs: from 5 s (6 atoms, 400 k-points, light settings) to 39 s (12 atoms, 196 k-points, spin-polarised, light settings) on 4 vCPUs (Intel Xeon), summing to 3.1 min.", "r²SCAN single point, 6 runs (spin-polarised): from 9 s (6 atoms, 784 k-points) to 32 s (12 atoms, 288 k-points, light settings) on 16 vCPUs (Intel Xeon), summing to 2.3 min.", "r²SCAN relaxation, 2 runs (6 atoms, 400 k-points, 6 steps): 17 to 28 s each on 4 vCPUs (Intel Xeon).", "r²SCAN relaxation, 4 runs (spin-polarised): from 13 s (6 atoms, 400 k-points, 6 steps) to 49 s (12 atoms, 160 k-points, 5 steps) on 16 vCPUs (Intel Xeon), summing to 1.8 min.", "r²SCAN single point with band energies (6 atoms, 784 k-points, bands at 296 k-points, spin-polarised): 19 s on 16 vCPUs (Intel Xeon).", "r²SCAN single point with density of states (6 atoms, 144 k-points, 1,152-point k-mesh for the density of states, spin-polarised): 8 s on 16 vCPUs (Intel Xeon).", "r²SCAN+SOC single point with density of states (6 atoms, 144 k-points, 1,152-point k-mesh for the density of states): 18 s on 16 vCPUs (Intel Xeon).", "Together these used 93 vCPU-minutes."]}}